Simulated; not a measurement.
{"property": "XPS core-level shifts at a defect", "host": "wurtzite AlN", "formula": "AlN", "space_group": "P6_3mc", "defect": "Be on a site of Al next to an interstitial H", "symbol": "Be_Al–H_i(0)", "charge": 0, "series": ["Core-level shifts of Be in wurtzite AlN", "Core-level shifts of the host's atoms around a guest on a site of Al next to an interstitial H in wurtzite AlN"], "method": "Every value is calculated by DFT, and not measured, in the plane-wave PAW program VASP 6.6.1. The cell has 160 sites, on a lattice from r²SCAN in our DFT code, with one mean-value k-point, a cutoff of 410 eV and the PAW files Al_GW, Be_GW, H and N. The start is the lowest state of this charge in an earlier search of many sites, shapes and spins, in r²SCAN and HSE06. Its relaxation is in the meta-GGA r²SCAN, as a closed shell. That state's bonds, charges and core levels are used to choose at most three atoms, within 5.5 Å of the defect. On that structure, r²SCAN, the screened hybrid HSE06 and the GGA PBEsol give each one's binding energy as the difference of two total energies (ΔSCF), without and with a whole core hole. Its electron leaves the cell, the valence electrons relax, and the atoms and the other core electrons are held. The hole has no spin, and there is no spin–orbit coupling. Such an energy holds a constant of the PAW file, so only its shift is given, from a reference in the same supercell. Our own code aligns each cell with the perfect one by its far atoms' core levels, and takes out the potential of a charged defect's images, as Kumagai and Oba's point charges (Phys. Rev. B 89, 195205) in the crystal's calculated static permittivity. Bader charges are from critic2, with the smooth valence density summed in the whole density's basins, so they can differ from all-electron ones. The warm-ups start from neutral atoms' density, which in a charged cell draws a harmless warning from VASP's mixer (BRMIX).", "definitions": "A positive shift is to a higher binding energy. It's that between two peaks of one sample, with one Fermi level, in the limit of few defects. A defect that moves the Fermi level also moves all the peaks together, which isn't counted. A charged defect's own potential is counted, with no screening by free carriers or by a nearby defect of the other sign. The initial-state part is from the Kohn–Sham core level in the ground state, and the screening part is the rest, which is negative where the electrons screen the hole better than at the reference. The final state is the one that an SCF with a closed shell reached, and there are no satellites, widths or intensities. Few atoms lie beside a dilute defect, so a shift doesn't show that its peak could be seen. A small v is a vacancy.", "lab_check": "This method missed its lab check, whose mark was a mean miss of 25%. On 36 shifts of a host's atom with one or two known bonds changed, r²SCAN's mean miss was 0.63 eV, or 56% of the measured shifts' mean size (59% in HSE06 and 52% in PBEsol). Of the 34 that were measured at 0.3 eV or more, it gave 33 the right sign and 1 almost no shift, but it gave the smaller shift of Si–H in silicon the wrong sign. All are lines of O, C, Si, Ge or As, so no metal's line was checked, and none was measured at a lone defect in a bulk crystal. They are of the same bond at a surface, at an interface or in a film, where its strain, screening and charge differ. Our shift was too large in 13 of the 14 where our defect was charged (mostly O–H), and too small in 15 of the 22 where it was neutral. On 6 shifts between two forms of a guest, mostly in heavily doped or implanted samples, r²SCAN's mean miss was 2.55 eV (89%), with every sign right. Most of that miss is from two shifts in SiO₂ between forms of opposite charge, which it made about 2.5 times too large.", "known_error": "In our tests in r²SCAN, a cell about twice as large moved 35 shifts at 16 charged defects by a mean 0.02 eV (1.5% of their mean size) and at most 0.08, and 12 shifts at 6 neutral ones by a mean 0.04 eV (6%) and at most 0.15, at a deep defect in silicon. A cutoff of 600 eV with harder PAW files for the light elements moved 20 shifts by a mean 0.01 eV (0.7%). Like atoms' core levels in the perfect cells differ by up to 0.04 eV, and mostly by under 0.01, so a shift of under 0.1 eV means little. Searching 61 defects again, with three times the random moves, found a lower state at 7 of their 183 stable charges (4%).", "notes": ["H has no core level.", "For Be 1s, r²SCAN's initial-state shifts are rough, and so are its screening parts. The whole shifts aren't affected."], "lines": [{"line": "Be 1s", "atom": "Be2", "which": "the defect's own Be", "neighbours_in_r²SCAN": "3 N at 1.72 Å and 3 Al at 2.59 Å", "Bader_charge_in_r²SCAN_e": 1.68, "against": "the line of Be_Al(-1) in the same crystal", "shift_eV": {"r²SCAN": 0.85, "HSE06": 0.87, "PBEsol": 0.81}, "agreement_between_methods": "The three methods agree on the sign. They span 0.06 eV, or 7% of their mean size.", "alignment_and_images_included_in_r²SCAN_eV": 0.43, "reference_sites_in_r²SCAN": [{"neighbours": "4 N at 1.83 to 1.84 Å", "Bader_charge_e": 1.7}]}, {"line": "N 1s", "atom": "N3", "which": "an N that is bonded to H, and is on or near a site of its own, 1.0 Å from the nearest part of the defect", "neighbours_in_r²SCAN": "1 H at 1.02 Å and 3 Al at 1.89 Å", "Bader_charge_in_r²SCAN_e": -2.01, "against": "the line of N in the perfect crystal", "shift_eV": {"r²SCAN": 1.0, "HSE06": 0.96, "PBEsol": 0.87}, "agreement_between_methods": "The three methods agree on the sign. They span 0.13 eV, or 14% of their mean size.", "parts_in_r²SCAN_eV": {"initial_state": 0.63, "screening": 0.37}, "alignment_and_images_included_in_r²SCAN_eV": -0.04, "reference_sites_in_r²SCAN": [{"neighbours": "4 Al at 1.89 to 1.90 Å", "Bader_charge_e": -2.4}]}, {"line": "N 1s", "atom": "N5", "which": "of the N at and around the defect, the one with the largest negative initial-state shift, which is on or near a site of its own, 1.7 Å from the nearest part of the defect", "neighbours_in_r²SCAN": "1 Be at 1.72 Å and 3 Al at 1.89 Å", "Bader_charge_in_r²SCAN_e": -2.4, "against": "the line of N in the perfect crystal", "shift_eV": {"r²SCAN": -0.21, "HSE06": -0.2, "PBEsol": -0.18}, "agreement_between_methods": "The three methods agree on the sign. They span 0.03 eV, or 15% of their mean size.", "parts_in_r²SCAN_eV": {"initial_state": -0.17, "screening": -0.04}, "alignment_and_images_included_in_r²SCAN_eV": -0.04, "reference_sites_in_r²SCAN": [{"neighbours": "4 Al at 1.89 to 1.90 Å", "Bader_charge_e": -2.4}]}], "structure_in_r²SCAN": {"shape": "One H lies between the sites, with 1 N at 1.02 Å. One Be lies 0.67 Å from a 4-fold site of Al, with 3 N at 1.72 Å, 1 H at 1.80 Å and 3 Al at 2.59 Å. Those two atoms are 1.80 Å apart.", "largest_force_eV_per_Å": 0.02, "triplet_above_the_closed_shell_at_this_structure_and_k_point_eV": 5.7, "nearest_and_most_shifted_atoms": {"columns": "atom, x, y and z (Å from the defect's middle), Bader charge (e), and initial-state shift (eV; Al 2p, Be 1s and N 1s) from its own site in the perfect crystal, or for one of the defect's own atoms from its reference", "rows": ["H1 -0.003 0.005 0.900 +0.35 –", "Be2 0.003 -0.005 -0.899 +1.68 +0.65", "N3 0.002 -0.002 1.916 -2.01 +0.63", "N4 1.492 -0.862 -0.856 -2.40 -0.17", "N5 0.002 1.713 -0.854 -2.40 -0.17", "N6 -1.486 -0.862 -0.855 -2.40 -0.17", "Al7 0.002 1.838 2.327 +2.40 +0.03", "Al8 -1.593 -0.924 2.324 +2.40 +0.03", "Al9 1.596 -0.923 2.322 +2.40 +0.03", "N10 0.002 -0.004 -3.299 -2.41 +0.14", "Al11 -1.570 -0.912 -2.744 +2.40 -0.05", "Al12 1.575 -0.912 -2.745 +2.40 -0.05", "Al13 0.002 1.812 -2.744 +2.40 -0.04", "Al14 1.528 -2.647 -0.239 +2.40 -0.03", "Al15 -1.523 -2.647 -0.238 +2.40 -0.03", "Al16 1.528 2.639 -0.236 +2.40 -0.03", "N17 3.106 1.789 -0.816 -2.40 -0.08", "N18 -3.102 1.788 -0.816 -2.40 -0.08", "Al19 0.002 -0.003 -5.210 +2.40 +0.08"]}, "references": {"Be_Al(-1)": "One Be lies on a 4-fold site of Al, with 4 N at 1.83 to 1.84 Å."}, "primitive_cell_Å": ["3.1071 0.0000 0.0000", "-1.5536 2.6908 0.0000", "0.0000 0.0000 4.9789"], "supercell_matrix": [[-4, 0, 0], [1, -2, 2], [2, 5, 0]], "nearest_image_Å": 12.4}, "run_times": ["r²SCAN relaxation in VASP, with core levels and a triplet's single point, 2 runs (160 to 161 atoms): 482 to 489 s each on 16 vCPUs (Intel Xeon).", "r²SCAN relaxation of the perfect cell in VASP, with core levels (160 atoms): 205 s on 16 vCPUs (AMD EPYC).", "r²SCAN single point in VASP, and its Bader charges in critic2, 3 runs (160 to 161 atoms): 201 to 406 s each on 16 vCPUs (AMD EPYC, Intel Xeon).", "r²SCAN single points without a core hole and with each, in VASP, from a semilocal warm-up, 3 runs (160 to 161 atoms): 277 to 1,119 s each on 16 vCPUs (AMD EPYC).", "HSE06 single point without a core hole, in VASP, from a semilocal warm-up, 3 runs (160 to 161 atoms): 310 to 790 s each on 16 vCPUs (Intel Xeon).", "HSE06 single point with a core hole, in VASP, from a semilocal warm-up, 5 runs (160 to 161 atoms): 400 to 681 s each on 16 vCPUs (AMD EPYC, Intel Xeon).", "PBEsol single points without a core hole and with each, in VASP, from a semilocal warm-up, 3 runs (160 to 161 atoms): 100 to 286 s each on 16 vCPUs (AMD EPYC, Intel Xeon).", "PBEsol single point without a core hole, in VASP, from a semilocal warm-up (160 atoms): 59 s on 16 vCPUs (Intel Xeon)."]}